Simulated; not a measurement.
{"title": "H* + H* → H₂(g), with both atoms from the first of two neighbouring top atoms that aren't dimerised (GeH–H and GeH–H) on H-covered Si(001)-2×1", "sort": "recombinative desorption", "process": "epitaxy on Si from the vapour, or its doping, pretreatment or contamination", "equation": "H* + H* → H₂(g)", "surface": "H-covered Si(001)-2×1: rows of dimers, of which one in eight is opened into two units like those of the dihydride. Each dangling bond bears H. The site is two neighbouring top atoms that aren't dimerised (Ge and Ge), which each bear H. Each also has an outer H. In this step both atoms leave the first. A later move of H from the second, which would give a monohydride dimer, wasn't sought. In the equation, * marks a group on the surface.", "series": [{"series": "recombinative desorption, as the site changes (reaction: H* + H* → H₂(g); crystal: Si; face: (001)-2×1; cover of the other sites: H; site's atoms: Ge and Ge)", "what_changes": "the site", "here": "with both atoms from the first of two neighbouring top atoms that aren't dimerised (GeH–H and GeH–H)"}, {"series": "recombinative desorption, as the site's atoms change (reaction: H* + H* → H₂(g); crystal: Si; face: (001)-2×1; cover of the other sites: H; site: two neighbouring top atoms that aren't dimerised, of which only the first reacts)", "what_changes": "the site's atoms", "here": "with both atoms from the first of two neighbouring top atoms that aren't dimerised (GeH–H and GeH–H)"}, {"series": "recombinative desorption, as the reaction changes (crystal: Si; face: (001)-2×1; cover of the other sites: H; site: two neighbouring top atoms that aren't dimerised, of which only the first reacts; site's atoms: Ge and Ge)", "what_changes": "the reaction", "here": "H* + H* → H₂(g), with both atoms from the first of two neighbouring top atoms that aren't dimerised (GeH–H and GeH–H)"}], "method": {"slab": "The slab has 7 atomic layers, and was built at the bulk's r²SCAN+rVV10 lattice constants. Its lowest two layers are held, as is the underside's ending of H. The top's reconstruction and cover were chosen, and weren't tested against others. For this record DFT relaxed all but the 64 held atoms of the slab's 162 (Ge₂Si₁₁₀H₅₀), in a periodic cell of 15.37 by 15.37 Å at 90° (2.36 nm²) that is 27.5 Å high.", "dft": "Plane-wave PAW DFT in our DFT code, with a cutoff of 510 eV (around which the plane waves fade out), the single k-point (0.25, 0.25), Gaussian smearing of 0.02 eV and a dipole correction. Each gas is one molecule in a box, at the same cutoff. Structures were converged on r²SCAN+rVV10's own forces, to 0.03 eV/Å unless a doubt says otherwise, by our optimiser, in which a learned potential only chooses the next point. Each energy is then a single point with a search for lower electronic states, magnetic ones included. The values in HSE06-D3(BJ), rev-vdW-DF2, RPBE and ωB97M-V are such single points on r²SCAN+rVV10's structures, and not those methods' own minima or saddles. RPBE has no dispersion term, so can put a state that dispersion binds, as it does a large adsorbed molecule, far too high.", "search": "Paths were searched with the potential PET-MAD (PET-MAD-S 1.6, learned from r²SCAN without spin), with D3(BJ) added. From 1 choice of reacting atoms it relaxed 105 poses with the bonds half made, tried to climb from 11 of them to saddles, and drove the bonds from 10 other starts, and found 21 paths, repeats included. 3 of the lowest paths were then tried in DFT. The record gives one that runs downhill from the gas if there is one, and otherwise the lowest, preferring those without side reactions. Each saddle has a negative curvature in DFT, and was followed down on both sides. A lower path, or another reaction altogether, may exist.", "clusters": "A value “on a cluster” is the slab's in ωB97M-V, plus the named method's less ωB97M-V's on H12Ge2Si2, which is cut from each structure around the reacting atoms, with H on its 8 cut bonds. A gas is its own cluster. Those runs are our DFT code's, all-electron and scalar-relativistic, with the functionals in x2c-TZVPPall with added diffuse functions, and with no counterpoise correction. CCSD(T) is on restricted Hartree–Fock orbitals, with a frozen core and frozen natural orbitals, in x2c-TZVPPall, and MP2 adds the step to x2c-QZVPPall with diffuse functions, without extrapolating. Whatever the cluster leaves out, such as most of a molecule's binding by dispersion, stays the hybrid's. As a test of the cut, the change from r²SCAN+rVV10 to ωB97M-V in the barrier differs by 0.00 eV between cluster and slab, or 0% of that value.", "zero_point_terms": "They are harmonic, from the vibrations of 6 atoms at and around the reacting bonds, with all the others held. Each is for r²SCAN+rVV10's own states, and needn't suit a method whose value is between others.", "warnings": "The optimiser's points go through the program's interface for dynamics, which can warn of a trajectory's energy whenever the search jumps to an unrelated structure. A real change of electronic state at a given structure shows against its single point, and is then listed as a doubt."}, "known_errors": ["This sort of step missed our check against measurements. Against 6 measured barriers to the desorption of H₂ from Si, Ge and diamond, and of HCl and HBr from Ge, with zero-point terms added and the lowest of our mechanisms for each, r²SCAN+rVV10 was off by 0.33 eV on average (15% of their mean size), and too high in 4. On the same structures the error was 0.34 eV (15%) in HSE06-D3(BJ), 0.43 eV (19%) in rev-vdW-DF2, 0.49 eV (21%) in RPBE. Of 8 differences over 0.3 eV between those cases, r²SCAN+rVV10 had the right sign in 8, and was off by 0.63 eV (39%) on average. Most of the references rest on desorption peaks with an assumed prefactor, and are uncertain by about 15%. The largest misses, on diamond, are each for one mechanism. ", "In 94 random steps of this kind, a second search with two to four times the tries found a path more than 0.1 eV lower, or one with no barrier, in 6, where barriers averaged 1.0 eV. Six slower ones hadn't ended, and neither search can find a mechanism that wasn't among its routes.", "On our structures, mostly of non-metals, VASP's single points repeated 133 of r²SCAN+rVV10's barriers to 0.008 eV on average (1% of their mean size), and 159 reaction energies to 0.012 eV (1%). A finer k-mesh moved such values by under 0.01 eV on average (under 1%), and by 0.17 eV at most.", "Energies are electronic ones, extrapolated to no smearing, with no zero-point, thermal or entropy terms and no spin–orbit coupling. They hold for this slab and coverage, and the slab's size wasn't varied for this case."], "doubts": ["Some of these results are doubtful; see the notes after them."], "reacting_bonds": {"site_and_mechanism": "both atoms leave one Ge atom", "bonds_to_form": ["H145–H161"], "bonds_to_break": ["Ge11–H145", "Ge11–H161"]}, "outcome": "One saddle was found on the path.", "values": [{"quantity": "barrier", "definition": "The energy of the saddle less that of the surface before the step.", "eV": {"r²SCAN+rVV10": 1.67, "CCSD(T) on a cluster": 1.8, "HSE06-D3(BJ)": 1.73, "rev-vdW-DF2": 1.53, "RPBE": 1.59, "ωB97M-V": 1.8}, "agreement": "The slab's 4 methods with dispersion span 0.27 eV, or 16% of r²SCAN+rVV10's value.", "zero_point_term_to_add_eV": {"r²SCAN+rVV10": -0.11}}, {"quantity": "reverse barrier", "definition": "The energy of the saddle less that of the path's end.", "eV": {"r²SCAN+rVV10": 0.52, "CCSD(T) on a cluster": 0.46, "HSE06-D3(BJ)": 0.63, "rev-vdW-DF2": 0.64, "RPBE": 0.66, "ωB97M-V": 0.52}, "agreement": "The slab's 4 methods with dispersion span 0.12 eV, or 23% of r²SCAN+rVV10's value.", "zero_point_term_to_add_eV": {"r²SCAN+rVV10": -0.05}}, {"quantity": "reaction energy", "definition": "The energy of the products apart less that of the surface before the step. It's negative where the step releases energy. The surface after was relaxed from this path's end, and may not be in its lowest form.", "eV": {"r²SCAN+rVV10": 0.95, "CCSD(T) on a cluster": 1.17, "HSE06-D3(BJ)": 0.98, "rev-vdW-DF2": 0.67, "RPBE": 0.48, "ωB97M-V": 1.13}, "agreement": "The slab's 4 methods with dispersion agree on the sign, and span 0.46 eV, or 48% of r²SCAN+rVV10's value. RPBE, without dispersion, has the same sign as r²SCAN+rVV10.", "zero_point_term_to_add_eV": {"r²SCAN+rVV10": -0.17}}, {"quantity": "reaction energy before anything leaves", "definition": "The energy of the path's end less that of the surface before the step.", "eV": {"r²SCAN+rVV10": 1.15, "CCSD(T) on a cluster": 1.34, "HSE06-D3(BJ)": 1.1, "rev-vdW-DF2": 0.89, "RPBE": 0.93, "ωB97M-V": 1.27}, "agreement": "The slab's 4 methods with dispersion agree on the sign, and span 0.38 eV, or 33% of r²SCAN+rVV10's value. RPBE, without dispersion, has the same sign as r²SCAN+rVV10.", "zero_point_term_to_add_eV": {"r²SCAN+rVV10": -0.07}}, {"quantity": "desorption energy of what leaves", "definition": "The energy of the products apart less that of the path's end. It includes the surface's relaxation afterwards, and no barrier to it was searched for.", "eV": {"r²SCAN+rVV10": -0.19, "CCSD(T) on a cluster": -0.17, "HSE06-D3(BJ)": -0.12, "rev-vdW-DF2": -0.22, "RPBE": -0.45, "ωB97M-V": -0.15}, "agreement": "The slab's 4 methods with dispersion agree on the sign, and span 0.10 eV, or 53% of r²SCAN+rVV10's value. RPBE, without dispersion, has the same sign as r²SCAN+rVV10.", "zero_point_term_to_add_eV": {"r²SCAN+rVV10": -0.11}}], "rate_constants": {"about": "log₁₀ of rates in s⁻¹ over one saddle at one site, by harmonic transition-state theory. Each takes its method's energies, and r²SCAN+rVV10's quantum vibrations of the atoms that the zero-point terms cover, with those under 50 cm⁻¹ raised to that. The spread is that of the methods with dispersion. It isn't the whole error, since tunnelling, other paths, anharmonic motion and the other atoms' entropy are left out. None is given where a barrier is too low for the theory, or from a molecule that the method binds by under 3kT. They haven't been checked against measurements, and aren't rates of growth or etching.", "tables": [{"of": "From the surface before the step over the saddle.", "rates": [{"celsius": 400, "log10_per_second": {"r²SCAN+rVV10": 1.7, "CCSD(T) on a cluster": 0.7, "HSE06-D3(BJ)": 1.3, "rev-vdW-DF2": 2.7, "RPBE": 2.3, "ωB97M-V": 0.7}, "spread_in_decades": 2.0}, {"celsius": 600, "log10_per_second": {"r²SCAN+rVV10": 4.5, "CCSD(T) on a cluster": 3.7, "HSE06-D3(BJ)": 4.1, "rev-vdW-DF2": 5.2, "RPBE": 4.9, "ωB97M-V": 3.7}, "spread_in_decades": 1.5}, {"celsius": 800, "log10_per_second": {"r²SCAN+rVV10": 6.2, "CCSD(T) on a cluster": 5.6, "HSE06-D3(BJ)": 5.9, "rev-vdW-DF2": 6.8, "RPBE": 6.6, "ωB97M-V": 5.6}, "spread_in_decades": 1.2}, {"celsius": 1000, "log10_per_second": {"r²SCAN+rVV10": 7.4, "CCSD(T) on a cluster": 6.9, "HSE06-D3(BJ)": 7.2, "rev-vdW-DF2": 7.9, "RPBE": 7.7, "ωB97M-V": 6.9}, "spread_in_decades": 1.0}]}]}, "states": {"about": "All of these are r²SCAN+rVV10's, unless a key names another method. An atom's number is its place in the cell, and a bonded neighbour is any atom within about 1.3 times the sum of the covalent radii, which at a saddle can be a mere contact. Energies count from the surface before the step, with any arriving gas far away. An imaginary wavenumber is from DFT's curvature along a direction that the optimiser's model gave, so its size is a lower limit. Stiff vibrations are the harmonic ones above 1300 cm⁻¹, of the atoms around the reacting bonds alone. Bader's charges are left out where their basins were doubtful, and on a slab with covalent bonds between like atoms, where their signs can mislead. Löwdin's are on another scale, and are too positive by the electrons that their orbitals miss, as their mean shows. A slab's gap and edges are those of the whole thin slab at its k-points, surface states and underside included, so they aren't the material's own. Those points omit Γ, so they can overstate even the slab's gap, and serve only to compare states. Where a molecule has no bound empty level, its LUMO is a state of its box. The dipole is the whole cell's, and is positive where its positive end is on top.", "in_order": [{"state": "the surface before the step", "is": "a minimum", "energy_eV": 0.0, "lengths_Å": {"H145–H161": 2.46, "Ge11–H145": 1.54, "Ge11–H161": 1.53}, "stiff_vibrations_per_cm": [2073, 2094, 2115], "bonded_neighbours_Å": {"Ge11": "H161 1.53, H145 1.54, Si27 2.38, Si23 2.38", "H145": "Ge11 1.54", "H161": "Ge11 1.53"}, "loewdin_charges_e": {"Ge11": 0.12, "H145": -0.04, "H161": -0.03, "mean of all atoms": 0.04}, "gap_eV": {"r²SCAN+rVV10": 1.99, "HSE06-D3(BJ)": 2.45}, "band_edges_from_the_vacuum_eV": {"r²SCAN+rVV10": {"highest_filled": -5.38, "lowest_empty": -3.38}, "HSE06-D3(BJ)": {"highest_filled": -5.63, "lowest_empty": -3.18}}, "dipole_e_Å": 0.21}, {"state": "the path's start", "is": "a minimum", "energy_eV": 0.0, "lengths_Å": {"H145–H161": 2.46, "Ge11–H145": 1.54, "Ge11–H161": 1.53}}, {"state": "the saddle", "is": "a saddle", "energy_eV": 1.67, "lengths_Å": {"H145–H161": 1.21, "Ge11–H145": 1.71, "Ge11–H161": 1.59}, "angles_deg": {"Ge11–H145–H161": 63, "Ge11–H161–H145": 74}, "imaginary_wavenumber_per_cm": 1131, "stiff_vibrations_per_cm": [1521, 1889, 2077], "bonded_neighbours_Å": {"Ge11": "H161 1.59, H145 1.71, Si23 2.41, Si27 2.41", "H145": "Ge11 1.71", "H161": "Ge11 1.59"}, "loewdin_charges_e": {"Ge11": -0.09, "H145": 0.07, "H161": 0.08, "mean of all atoms": 0.04}, "gap_eV": {"r²SCAN+rVV10": 1.99, "HSE06-D3(BJ)": 2.45}, "dipole_e_Å": 0.21}, {"state": "the path's end", "is": "a minimum", "energy_eV": 1.15, "lengths_Å": {"H145–H161": 0.76, "Ge11–H145": 2.39, "Ge11–H161": 2.16}, "stiff_vibrations_per_cm": [1652, 4014], "bonded_neighbours_Å": {"Ge11": "H162 1.88, Si27 2.48, Si23 2.48", "H145": "H161 0.76", "H161": "H145 0.76"}, "loewdin_charges_e": {"Ge11": 0.0, "H145": 0.04, "H161": 0.08, "mean of all atoms": 0.04}, "gap_eV": {"r²SCAN+rVV10": 1.93, "HSE06-D3(BJ)": 2.36}, "dipole_e_Å": 0.22, "other_bonds_since_the_reactants": "Ge11–H162 formed"}, {"state": "the surface after the step", "is": "a minimum", "stiff_vibrations_per_cm": [1530], "bonded_neighbours_Å": {"Ge11": "H162 1.80, Si27 2.46, Si23 2.46"}, "loewdin_charges_e": {"Ge11": 0.0, "mean of all atoms": 0.04}, "gap_eV": {"r²SCAN+rVV10": 1.68, "HSE06-D3(BJ)": 2.18}, "band_edges_from_the_vacuum_eV": {"r²SCAN+rVV10": {"highest_filled": -5.29, "lowest_empty": -3.61}, "HSE06-D3(BJ)": {"highest_filled": -5.5, "lowest_empty": -3.32}}, "dipole_e_Å": 0.18, "other_bonds_since_the_reactants": "Ge11–H162 formed"}, {"state": "the leaving gas", "is": "a molecule of H₂", "lengths_Å": {"H145–H161": 0.74}, "stiff_vibrations_per_cm": [4431], "bonded_neighbours_Å": {"H145": "H161 0.74", "H161": "H145 0.74"}, "loewdin_charges_e": {"H145": 0.04, "H161": 0.04, "mean of all atoms": 0.04}, "homo_lumo_gap_eV": {"r²SCAN+rVV10": 10.91, "HSE06-D3(BJ)": 11.49}}]}, "structures": {"about": "Positions in Å of the reacting groups and the atoms that hold them, with the vacuum along +z. The slab is periodic in its plane, so two bonded atoms may be printed a cell apart. The minima and saddles are r²SCAN+rVV10's.", "the path's start": "Ge11 7.55 7.69 15.13; Si23 7.75 5.74 13.77; Si27 7.75 9.64 13.77; H145 6.13 7.69 15.71; H161 8.51 7.69 16.32; H162 10.70 7.69 16.32", "the saddle": "Ge11 7.88 7.69 15.18; Si23 7.74 5.73 13.78; Si27 7.74 9.64 13.78; H145 6.18 7.69 14.97; H161 6.59 7.69 16.11; H162 10.64 7.69 16.30", "the path's end": "Ge11 7.99 7.69 15.45; Si23 7.79 5.82 13.83; Si27 7.79 9.55 13.83; H145 5.62 7.69 15.16; H161 5.88 7.69 15.88; H162 9.86 7.69 15.64"}, "notes_on_the_results": {"doubts": ["The products apart lie below the path's end, so the surface or the molecule has rearranged, and the desorption energy is no plain binding energy."]}, "run_times": ["relaxations with the learned potential PET-MAD and D3(BJ) (162 atoms): 37 s on 8 vCPUs (AMD EPYC).", "search for the step's paths with the learned potential PET-MAD and D3(BJ) (162 atoms): 2,326 s on 16 vCPUs (AMD EPYC).", "r²SCAN+rVV10 relaxation in our DFT code, with the learned potential PET-MAD choosing the steps, 2 runs (160 to 162 atoms): 53 s each on 16 vCPUs (AMD EPYC).", "r²SCAN+rVV10 single point in our DFT code, with a search for lower electronic states, 6 runs (160 to 162 atoms): 92 to 338 s each on 16 vCPUs (AMD EPYC).", "r²SCAN+rVV10 search for saddles and their ends in our DFT code, with the learned potential PET-MAD choosing the steps (162 atoms): 716 s on 16 vCPUs (AMD EPYC).", "r²SCAN+rVV10 relaxation of a molecule in our DFT code, with the learned potential PET-MAD choosing the steps (2 atoms): 14 s on 8 vCPUs (AMD EPYC).", "r²SCAN+rVV10 single point of a molecule in our DFT code, with a search for lower electronic states (2 atoms): 16 s on 8 vCPUs (AMD EPYC).", "rev-vdW-DF2 single point of a molecule in our DFT code, with a search for lower electronic states (2 atoms): 10 s on 8 vCPUs (AMD EPYC).", "RPBE single point of a molecule in our DFT code, with a search for lower electronic states (2 atoms): 9 s on 8 vCPUs (AMD EPYC).", "HSE06-D3(BJ) single point of a molecule in our DFT code, with a search for lower electronic states (2 atoms): 13 s on 8 vCPUs (AMD EPYC).", "ωB97M-V single point of a molecule in our DFT code, with a search for lower electronic states (2 atoms): 28 s on 8 vCPUs (AMD EPYC).", "rev-vdW-DF2 single point in our DFT code, with a search for lower electronic states (162 atoms): 69 s on 16 vCPUs (AMD EPYC).", "RPBE single point in our DFT code, with a search for lower electronic states (162 atoms): 63 s on 16 vCPUs (AMD EPYC).", "HSE06-D3(BJ) single point in our DFT code, with a search for lower electronic states (162 atoms): 21 s on one H200.", "ωB97M-V single point in our DFT code, with a search for lower electronic states (162 atoms): 67 s on one H200.", "rev-vdW-DF2 single points on 3 structures in our DFT code, with a search for lower electronic states (162 atoms): 216 s on 16 vCPUs (AMD EPYC).", "RPBE single points on 3 structures in our DFT code, with a search for lower electronic states (162 atoms): 162 s on 16 vCPUs (AMD EPYC).", "HSE06-D3(BJ) single points on 3 structures in our DFT code, with a search for lower electronic states (162 atoms): 63 s on one H200.", "ωB97M-V single points on 3 structures in our DFT code, with a search for lower electronic states (162 atoms): 219 s on one H200.", "r²SCAN+rVV10 force constants by finite differences in our DFT code, 4 runs (160 to 162 atoms): 492 to 810 s each on 16 vCPUs (Intel Xeon).", "r²SCAN+rVV10 force constants by finite differences in our DFT code (2 atoms): 33 s on 8 vCPUs (AMD EPYC).", "single points of a molecule or a capped cluster in HSE06-D3(BJ), ωB97M-V, r²SCAN+rVV10, in a triple-zeta basis, in our DFT code, 5 runs (2 to 16 atoms): 3 to 10 s each on 8 vCPUs (AMD EPYC, Intel Xeon).", "CCSD(T) of a molecule or a capped cluster in a triple-zeta basis, with MP2 in a quadruple-zeta one, in our DFT code, 4 runs (14 to 16 atoms): 36 to 47 s each on 16 vCPUs (AMD EPYC, Intel Xeon).", "CCSD(T) of a molecule or a capped cluster in a triple-zeta basis, with MP2 in a quadruple-zeta one, in our DFT code (2 atoms): 5 s on 8 vCPUs (AMD EPYC)."]}